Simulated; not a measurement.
{"formula": "Mg2SeBr2", "space_group": "R-3m", "property": "lattice thermal conductivity", "of": {"temperature_K": 600}, "method": {"name": "the phonons' Boltzmann equation with three-phonon, four-phonon and isotope scattering, and wave-like tunnelling between branches, on forces from r²SCAN+rVV10", "program": "The DFT code, phono3py 4.13 and FourPhonon 1.3, with our own scripts for the force constants", "known_error": "In our tests near 300 K, some in PBEsol, crystals that were too anharmonic for this method or had imaginary modes came out at 0.3 to 4 times the measured value."}, "notes": ["The crystal is taken as perfectly ordered, and any mixing of its elements on one kind of site, as in a solid solution, would usually lower the conductivity, and greatly if their masses differ widely.", "Wavevectors q are in the reciprocal axes of the conventional cell.", "The remaining notes are on the crystal's structure and ground state.", "The gap in r²SCAN+rVV10 is typically 20 to 30% too narrow, by our tests."], "caution": "Some of these results are doubtful; see the notes after them.", "structure": {"cell": {"a": 3.842, "c": 28.182}, "sites": [["Mg", "6c", 0, 0, 0.3895], ["Se", "3a", 0, 0, 0], ["Br", "6c", 0, 0, 0.2243]], "relaxed_in": "r²SCAN+rVV10", "starting_structure": "a calculated one from the Alexandria database"}, "values": {"conductivity_W_per_m_K": null}, "ground_state": {"method": "r²SCAN+rVV10", "program": "dft", "energy_above_hull_meV_per_atom": 2, "magnetic_order": "none"}, "notes_on_the_results": {"notes": ["The conductivity isn't settled, since in displacements as large as thermal motion's at 600 K the cubic forces are 30.6% of the harmonic ones, and we trust force constants of the lattice at rest only up to 30%. The fitted force constants give no imaginary phonon.", "Its phonons' widths are on average 8.7% of their frequencies, where we trust this perturbation theory only up to 8%. The solution itself came to 1.80 W/(m K), as a mean over directions. That and the figures below may be far off, and count as no values. In our tests, crystals that were too anharmonic mostly came out at 0.4 to 0.9 times their measured conductivities, but CuI at 4 times. The force constants were fitted to the forces in 114 randomly displaced supercells, with Born charges found by perturbation theory with r²SCAN.", "By direction, the solution came to 2.46 W/(m K) in the plane of a and b, and 0.47 along c. The lowest isn't settled, since much of it is tunnelling between modes, which this method overestimates across weakly bound layers or chains.", "The heat capacity is 1.70 MJ/(m³ K). In displacements as large as classical thermal motion's, the cubic forces are 31% of the harmonic ones. The strongest bonds set that figure, which says little of a loosely held atom. Over all the modes, most of which carry little heat, the phonons' widths are on average 8.7% of their frequencies. Four-phonon collisions make 13% of the scattering of those that carry the heat.", "Half of the heat is carried by phonons below 57 cm⁻¹, and nine tenths below 123, in a spectrum that reaches 337 and whose widest gap runs from 168 to 194. Half is carried by free paths of over 9.0 nm, in modes that hold 2.4% of the heat capacity. Half is carried by phonons that are faster than 2.2 km/s, and half by those that live longer than 3.6 ps. These medians follow whichever modes still carry the heat, so more scattering can raise them.", "By frequency, in steps of 20 cm⁻¹ from zero, the shares of the heat are 10, 25, 17, 19, 12, 6, 4 and 3%, with 4% above 160. By branch, counted from the lowest at each wavevector, the first 6 carry 26, 24, 25, 7, 3 and 2%, and the other 9 together 12%.", "These are the 8 modes with the largest shares of the heat on this mesh of 2,601 wavevectors, each with its number of equivalent wavevectors, its frequency, speed and lifetime, and their joint share: branch 3 at q = (1/17, 0, 0), ×6, 27 cm⁻¹, 4.5 km/s, 15 ps, 3.1%; branch 3 at q = (1/17, 0, 1/3), ×6, 27 cm⁻¹, 4.3 km/s, 18 ps, 2.8%; branch 3 at q = (0, 1/17, 1/3), ×6, 29 cm⁻¹, 4.3 km/s, 12 ps, 1.9%; branch 2 at q = (1/17, 0, 0), ×6, 16 cm⁻¹, 2.8 km/s, 21 ps, 1.6%; branch 2 at q = (0, 1/17, 1/3), ×6, 17 cm⁻¹, 2.6 km/s, 27 ps, 1.5%; branch 3 at q = (0, 0, 1/3), ×2, 11 cm⁻¹, 2.8 km/s, 72 ps, 1.2%; branch 3 at q = (1/17, 0, 2/3), ×6, 29 cm⁻¹, 3.7 km/s, 14 ps, 1.2%; branch 1 at q = (1/17, 0, 0), ×6, 9 cm⁻¹, 1.8 km/s, 27 ps, 0.9%. The modes nearest Γ also stand for the longer waves that the mesh misses, so their shares, and those of the lowest frequencies, depend on the mesh.", "It would be 14% higher without four-phonon scattering, the same with one isotope of each element, and 1% lower by relaxation times, which treat every collision as resisting the flow. Tunnelling between modes gives 12% of it, or 0.21 W/(m K), which is left out of the shares of the heat above. Our own correction for the longest sound waves, which phono3py's mesh samples poorly, gives 6% of the conductivity. In grains of 100 nm, whose walls scatter every phonon, it is 1.55 W/(m K), or 86% as much. That includes 0.21 W/(m K) of tunnelling, which was calculated again with the walls' scattering added to the modes' widths. Of the heat in those grains, tunnelling aside, half is carried below 66 cm⁻¹ and nine tenths below 133, and the lowest three branches carry 72%. Tunnelling isn't calculated again for the mean values without four-phonon scattering and with one isotope of each element, but is held at 0.21 W/(m K).", "By the fitted force constants, the lowest optical mode at Γ is 66 cm⁻¹, moving the atoms mostly perpendicular to c, with 90% of its kinetic energy on Br; and the lowest mode of the waves that double the cell, at q = (0, 0, 3/2), is 18 cm⁻¹, moving the atoms mostly perpendicular to c, with 53% of its kinetic energy on Br, 30% on Se and 17% on Mg. Under 40 cm⁻¹ the fit can be off by tens of cm⁻¹, and can hide a weak instability. A mode can be low because its atoms are heavy, so these shares needn't show which atom is held most loosely.", "At 600 K its phonons are strongly damped. Heat then also shifts their frequencies, which is left out, and can change the value by a third or more.", "A separate calculation of its harmonic spectrum, by frozen waves, found no imaginary mode at its own wavevectors."]}, "run_times": {"this_property": ["Drawing of randomly displaced supercells: 1 s on 4 vCPUs (AMD EPYC).", "r²SCAN+rVV10 single point, 114 runs: from 10 s (20 atoms, 2×2×2 k-mesh) to 33 s (30 atoms, 8 k-points) on 4 vCPUs (Intel Xeon), summing to 33 min.", "r²SCAN+rVV10 single point, 4 runs (30 atoms): from 10 s (12 k-points) to 15 s (10 k-points) on 16 vCPUs (Intel Xeon), summing to 48 s.", "r²SCAN DFPT permittivity and Born charges with their ground state (5 atoms, 100 k-points, further k-points of its own for the field's response): 28 s on 4 vCPUs (Intel Xeon).", "phono3py and FourPhonon, phonon Boltzmann transport with three-phonon scattering and randomly sampled four-phonon processes, after a fit of force constants to given forces (5 atoms, 2,601 three-phonon q-points): 4.7 min on 16 vCPUs (Intel Xeon).", "Together these used 3.7 vCPU-hours."]}}